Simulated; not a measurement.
{"formula": "TiMoSn4", "space_group": "I4/mcm", "property": "orbital make-up of the electronic states", "method": {"name": "r²SCAN, with Löwdin's projections of the states", "program": "our DFT code", "known_error": "In our tests on 61 crystals, our DFT code and VASP agreed within 0.05 eV on a centre and 1 point on a share nine times in ten, but another choice of orbitals often changes a share by 10 to 60% of itself, and typically moves a centre by 0.1 eV, or by 0.3 for an early metal's d and 0.7 for a metal's p."}, "notes": ["Our DFT code projects the states on free atoms' orbitals, made orthogonal by Löwdin's method, and our own script averages over energy, so counts and shares are approximate.", "A shell's centre is the mean energy of the middle 80% of its filled states, over all its element's atoms, and its marks are the means around their 10% and 90% points. Its count includes its share of the bonds, so a formally empty shell has one too.", "Energies are from the Fermi level, and states are counted down to −17 eV. A shell may have gaps between its marks, so its centre is a mean and needn't be a level. Weight in a distant band can pull a mark far out, and the centre too.", "Densities of states are of both spins, and are converged to about 5%, except beside narrow peaks and in dips. Those at the Fermi level are averaged over about 0.1 eV, so beside a steep edge they take in its tail.", "The rest of the states lies in shells that aren't named, such as most elements' outer s, or in no orbital, as between the atoms. Most metals' empty p shells aren't projected on, so their neighbours' counts and shares take in part of that weight.", "These states are calculated without spin–orbit coupling, which would split Sn 5p.", "The remaining notes are on the crystal's structure and ground state.", "r²SCAN puts grey tin, the reference for Sn, about 0.1 eV per atom too far below white tin, the metal (against the real difference in Mehl et al., arXiv:2010.07168). So a metal's formation energy can be about 0.1 eV too high for each Sn atom, as our fit to measured intermetallics also finds, with a wide scatter. That changes its energy above the hull only where elemental Sn is a competing phase."], "structure": {"cell": {"a": 6.825, "c": 11.161}, "sites": [["Ti", "4c", 0, 0, 0], ["Mo", "4a", 0, 0, 0.25], ["Sn", "16l", 0.1547, 0.6547, 0.1349]], "relaxed_in": "r²SCAN", "starting_structure": "a calculated one from the Alexandria database"}, "values": {"filled_shells": {"Ti 3d": {"electrons_per_atom": 2.8, "centre_eV": -1.72, "lower_mark_eV": -4.6, "upper_mark_eV": -0.4}, "Mo 4d": {"electrons_per_atom": 5.6, "centre_eV": -1.98, "lower_mark_eV": -4.9, "upper_mark_eV": -0.7}, "Sn 5s": {"electrons_per_atom": 1.4, "centre_eV": -7.28, "lower_mark_eV": -10.1, "upper_mark_eV": -2.9}, "Sn 5p": {"electrons_per_atom": 2.6, "centre_eV": -3.1, "lower_mark_eV": -7.9, "upper_mark_eV": -0.9}}, "states_at_the_fermi_level_per_eV_per_atom": 0.32, "mean_states_per_eV_per_atom_in_ranges_from_the_fermi_level": {"−1.5 to 0 eV": 0.73, "−0.3 to 0 eV": 0.34, "0 to 0.3 eV": 0.52, "0 to 1.5 eV": 0.64}, "shares_at_the_fermi_level_percent": {"Ti 3d": 40, "Sn 5p": 27, "Mo 4d": 24, "Sn 5s": 4, "the rest": 5}, "states_at_the_fermi_level_per_eV_per_atom_of_its_element": {"Ti 3d": 0.77, "Mo 4d": 0.46, "Sn 5s": 0.019, "Sn 5p": 0.13}}, "ground_state": {"method": "r²SCAN", "program": "our DFT code", "energy_above_hull_meV_per_atom": 27, "magnetic_order": "none"}, "notes_on_the_results": {"notes": ["Within 1.5 eV of the Fermi level the density of states, per eV and atom and averaged over about 0.1 eV, is highest (1.24) at −1.45 eV. It stays above half of that from −1.98 to −0.73 eV, which reaches beyond those 1.5 eV. Within 1.5 eV of the Fermi level it is lowest (0.31) at −0.05 eV."]}, "run_times": {"this_property": ["Our DFT code, r²SCAN single point with density of states (12 atoms, 7×7×7 k-mesh, 12×12×12 k-mesh for the density of states): 27 s on 16 vCPUs (AMD EPYC)."]}}